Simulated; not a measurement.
{"film": "amorphous InGaZnO₄ of low density (4.75 g/cm³)", "defect": "one added H", "series": "Added H atoms in amorphous InGaZnO₄ of low density (4.75 g/cm³), from site to site", "method": "Plane-wave PAW DFT in our DFT code, at the one k-point (¼, ¼, ¼) and at the film's own fixed lattice. r²SCAN found the structures, with the middle of a smooth cutoff at 330 eV in the searches and then at 540 eV. HSE06, DD-PBE0 and HISS are single points at those structures, at 510 eV. DD-PBE0 has 1/ε∞ = 0.337 of exact exchange, by the film's calculated ε∞, and HISS is a double range-separated hybrid. An even number of electrons was relaxed without spin, and then tested for a lower magnetic state in r²SCAN, but in the hybrids only at saddles with a narrow gap. \"HSE06, relaxed\" is no single point, but has each structure converged again in HSE06. At each charge DFT relaxed starting structures about the site, and for a full shell that stayed there a learned potential proposed more. The lowest form at the site was taken, which needn't be the lowest in the cell. Where hops were searched, it then settled, step by step, into any lower minimum that it reaches with its electrons kept, either over less than 0.2 eV or, if that minimum is no hop away, by a way no higher than its lowest hop. Values are for the settled form unless they say otherwise. H was searched throughout one sphere, of radius 3.5 Å about an O, so its forms lie at different places. At +1 it's a hydroxyl. At −1 it was searched as H⁻ on metal, and separately as a hydroxyl beside two electrons that metals trap within 4.2 Å of the H, and a level takes the lower of those in each method unless it says otherwise. That second search mostly began by drawing two metals together as the O between them made way. It had no learned potential, hops or settling, so how fast its form arises is unknown, and charge 0 wasn't started from it. A formation energy has the Fermi level at the conduction edge, counts O from ½O₂ and H from ½H₂ at rest, and has Kumagai and Oba's correction for a charge's images. A level (q/q′) is the Fermi level at which those charges tie. Levels are counted from the same method's conduction edge in the perfect cell, with its atoms at rest, so a negative one is in the gap and a positive one in the band. That edge is at Γ, from a 2×2×2 mesh. Electrons that spread over more than a quarter of the atoms are the band's, and give no value. Atoms' shares and charges, lengths and harmonic wavenumbers are r²SCAN's. A free energy adds the ideal gas and three modes for each atom that comes or goes, and no other change in the film's vibrations or edges. To see whether the glass itself had relaxed, each full shell's form was undone, with any missing O put back in the best of up to 25 holes. A form one hop away wasn't, and may include such a gain. It's the end of one of the lowest few hops, and others may end lower. In, Ga and Zn count as bonded to O within 2.65, 2.35 and 2.5 Å, and to H within 2.45, 2.2 and 2.25. A bond to O is broken or made if it passes that by 0.15 Å on both sides. Coordinates are in Å from the O, the vacant site, the H or the middle of two H.", "film's_making": "The film is modelled by 8 cubic, periodic and stoichiometric cells of 168 atoms, with no surface and no hydrogen of their own. A learned potential cooled each from a melt, at 10 K/ps from 1,900 to 700 K, in a swollen box that it then released, which left it less dense, with wider voids. r²SCAN relaxed the cells to zero pressure, though a cube keeps a shear stress of about 1 GPa, and aged them: it put a vacancy (neutral, and +2) or a proton at each O, or a hydride beside each metal atom, relaxed, undid that and relaxed again, and kept any form that was over 0.04 eV lower with no O–O or metal–metal bond. A wider search can still find lower ones. A sputtered or ALD film isn't made so, and its structure may differ.", "known_errors": "At 34 sites r²SCAN's search was repeated with twice the effort and another seed. Of their 60 forms, 49 kept their energy within 0.05 eV. Seven came out lower, by up to 0.4 eV (about 30% of r²SCAN's gap), and four higher, by up to 0.75. Forms in five compositions were relaxed again in cells eight times as large, in r²SCAN at the lower cutoff and with no new search. Some bare vacancies then gave their electrons to the band, and fell by 0.4 to 1.5 eV (30% of r²SCAN's gap or more), so the small cell can hold forms that a film wouldn't. They were all three neutral ones whose filled level lay within 0.3 eV of the conduction edge, three of 13 from there to 0.7, and seven of nine at +1 within 0.6, but none of 13 deeper forms. With electrons kept at the defect, 39 levels moved by 0.05 eV (root mean square; 4% of that gap), and 81 formation energies by 0.06, but 20 others, in which more than five atoms move over 0.5 Å, by 0.18 (15%). At the same structures, 16 r²SCAN levels differed in VASP by 0.04 eV, and 40 formation energies by 0.07 (root mean squares; 3 and 5% of the gap). From each method's conduction edge, 29 levels lay on average 0.57 eV higher in r²SCAN than in the RPA with G₀W₀'s edge, and 0.40 higher in HSE06 (19 and 14% of G₀W₀'s gap). DD-PBE0's and HISS's differed from the RPA's by 2 and 5% of it (root mean squares), though their gaps are 17% wider. Those tests were made before the hydroxyl was searched at −1. With about twice the starts its energy stayed within 0.05 eV at 17 of 24 sites, fell at six, by up to 0.3 eV (about 25% of r²SCAN's gap), and rose at one, by 0.4. A site then also starts from the whole cell's other minima, which lowered about one in eight, by a median of 0.3 eV and up to 1.2. Others may be missed by as much. In cells eight times as large, 20 forms with two electrons trapped beside one H were relaxed again too. Five of the nine whose filled level lay over r²SCAN's conduction edge or within 0.3 eV of it gave them to the band, but none of 11 deeper ones. With their electrons kept, their levels moved by 0.05 eV (root mean square; 3% of r²SCAN's gap). With the hydroxyl, 13 r²SCAN levels differed in VASP by 0.02 eV (2% of the gap), and 11 lay on average 0.57 eV over the RPA's, HSE06's 0.36 over, DD-PBE0's 0.04 under and HISS's 0.06 over (19, 12, 1 and 2% of G₀W₀'s gap). The correction for images puts its whole charge at the H, which by a model of two point charges lowers its level by about 0.02 eV.", "lab_check": "We found no measured thermodynamic level or formation energy of this defect in an amorphous film, so those and their trends with composition are unchecked. r²SCAN and HSE06 make H a shallow donor in crystalline ZnO, In₂O₃ and β-Ga₂O₃, as H or muonium is observed to be, while DD-PBE0 and HISS put its (+1/−1) level 0.3 eV under β-Ga₂O₃'s conduction edge. In dense amorphous InGaZnO₄ each method makes the lowest H⁺ stabler than the lowest H⁻ up to the conduction edge, in all eight cells, and in HSE06 no neutral atom was stable at any of 58 sites, as measured carriers and muons imply. A hydroxyl beside two trapped electrons, which was searched after that check, is stabler than the cell's lowest H⁺ at the edge in one of them in DD-PBE0 and HISS, and in none in r²SCAN or HSE06. With no bar set, H⁻'s filled level there (at the 50 or so sites where it stood out from the valence band) was on average 27% shallower in HSE06 than a measured state that grows with H but may be OH's, and 3 to 6% deeper in HISS and DD-PBE0. Five of hydrogen's harmonic wavenumbers in crystalline ZnO and In₂O₃ were 5.3% from measured ones in r²SCAN (root mean square, with the stretches' anharmonicity taken out), which just misses our bar of 5%. HSE06's gap of amorphous InGaZnO₄ is 21% under measured ones, and DD-PBE0's and HISS's are 8 to 9% over.", "cell": {"atoms": "In24 Ga24 Zn24 O96", "side_Å": 13.77, "film's_density_g/cm³": 4.75}, "site": "cell 5, site 161, an O that was chosen at random, apart from its cell's others", "cell's_gap_eV": {"r²SCAN": 1.6, "HSE06": 2.72, "DD-PBE0": 4.27, "HISS": 3.61, "HSE06, relaxed": 2.77}, "calculated_static_permittivity_in_the_correction": 8.0, "charges": [{"charge": "+1", "starting_structures": "51, of which 2 went to another place or bonding", "hydrogen_is": "a hydroxyl", "hydrogen": [{"nearest_O_Å": 1.0, "next_O_Å": 1.7, "between_those_O_Å": 2.69, "nearest_O's_metals": "Ga at 1.87 Å (4 O), Ga at 1.90 Å (4 O)", "Bader_charge_e": 0.64}], "from_the_chosen_site_Å": 3.03, "film's_change": {"furthest_move": "Zn by 0.88 Å", "move_over_0.5_Å": "1 Zn and 2 O", "bonds_broken": "2 In–O and 1 Zn–O"}, "atoms_within_3.5_Å_xyz": "H 0.00 0.00 0.00; O -0.37 0.63 -0.68; O 0.41 -1.35 0.96; Ga -0.90 -0.19 -2.28; Ga -0.46 2.46 -0.19; Zn -1.36 -2.05 0.78; In 2.21 -1.93 0.25; O -1.82 -0.87 2.26; O -1.08 2.49 1.51; O -2.07 -1.54 -1.89; In 0.12 -0.83 3.10; O 1.21 0.95 2.83; O 1.21 3.11 -0.41; O 0.51 -0.49 -3.37", "H's_wavenumbers_cm⁻¹": [3018, 1217, 842], "formation_energy_eV": {"r²SCAN": -0.39, "HSE06": -0.29, "DD-PBE0": 0.29, "HISS": -0.04}, "of_which_the_images'_correction_in_r²SCAN_eV": 0.17, "to_add_for_a_free_energy_eV": {"for its H, against 0.05 bar of H₂": {"100 °C": 0.43}}}, {"charge": "0", "searched_without": "any start from the hydroxyl beside trapped electrons, which with one electron may be a form too, and the lowest", "starting_structures": "2, of which 2 gave electrons to the conduction band", "no_form": "r²SCAN found none here, and the hybrids weren't tried."}, {"charge": "−1", "searched_as": "H⁻ on metal", "starting_structures": "45, of which 14 went to another place or bonding and 2 gave electrons to the conduction band", "hydrogen_is": "H on metal", "hydrogen": [{"nearest_O_Å": 2.586, "its_metals": "In at 1.79 Å (5 O)", "Bader_charge_e": -0.42}], "from_the_chosen_site_Å": 4.24, "film's_change": {"furthest_move": "O by 0.73 Å", "move_over_0.5_Å": "2 O", "bonds_broken": "1 In–O"}, "atoms_within_3.5_Å_xyz": "H 0.00 0.00 0.00; In -0.53 -1.15 -1.27; O -2.48 0.18 -0.70; Ga 2.50 -0.59 -1.07; O 1.39 -2.02 -1.31; O 2.74 -0.06 0.69; O 1.93 0.82 -2.07; In -2.74 -0.63 1.23; O -1.85 -2.42 0.52; In 0.78 2.47 -1.71; Zn 2.06 -1.60 1.78; O 1.72 2.81 0.20; O -1.23 -0.02 3.11; O -0.77 3.35 -0.55; In -2.44 2.20 -1.19", "H's_wavenumbers_cm⁻¹": [1496, 766, 435], "highest_filled_Kohn–Sham_level_with_over_8%_on_H,_where_near_or_over_the_valence_edge_eV": {"r²SCAN": -1.28, "HSE06": -2.18, "DD-PBE0": -3.66, "HISS": -2.97, "HSE06, relaxed": -2.24}, "formation_energy_eV": {"r²SCAN": 0.88, "HSE06": 0.74, "DD-PBE0": 0.08, "HISS": 0.39, "HSE06, relaxed": 0.69}, "of_which_the_images'_correction_in_r²SCAN_eV": 0.15, "to_add_for_a_free_energy_eV": {"for its H, against 0.05 bar of H₂": {"100 °C": 0.28}}}, {"charge": "−1", "searched_as": "a hydroxyl beside two trapped electrons", "starting_structures": "94, of which 27 went to another place or bonding, 23 gave electrons to the conduction band and 7 trapped their charge elsewhere in the film", "hydrogen_is": "a hydroxyl", "hydrogen": [{"nearest_O_Å": 0.983, "next_O_Å": 1.9, "between_those_O_Å": 2.85, "nearest_O's_metals": "Ga at 1.85 Å (4 O), In at 2.22 Å (5 O)", "Bader_charge_e": 0.61}], "trapped_electrons": {"of_the_highest_filled_level": "In with 2 O has 46% (and gains 1.03 e)"}, "from_the_chosen_site_Å": 1.26, "film's_change": {"furthest_move": "In by 2.36 Å", "move_over_0.5_Å": "2 In", "bonds_broken": "4 In–O", "bonds_made": "1 In–O"}, "atoms_within_3.5_Å_xyz": "H 0.00 0.00 0.00; O 0.48 0.84 -0.20; O -0.34 -1.82 0.42; Ga 0.99 0.75 -1.97; In 1.46 1.12 1.77; O -0.55 0.96 2.33; O 0.86 -1.05 -2.39; Zn 0.23 -2.67 -1.30; O 2.70 -0.51 1.18; Ga -2.11 -2.05 0.81; In 1.57 -2.31 1.41; O -0.23 1.80 -2.83; Ga -0.83 -0.56 3.33", "H's_wavenumbers_cm⁻¹": [3394, 1169, 735], "trapped_electrons'_Kohn–Sham_level_eV": {"r²SCAN": -0.49, "HSE06": -1.03, "DD-PBE0": -2.27, "HISS": -1.42, "HSE06, relaxed": -1.16}, "formation_energy_eV": {"r²SCAN": 0.24, "HSE06": -0.09, "DD-PBE0": -0.58, "HISS": -0.18, "HSE06, relaxed": -0.12}, "of_which_the_images'_correction_in_r²SCAN_eV": 0.13, "to_add_for_a_free_energy_eV": {"for its H, against 0.05 bar of H₂": {"100 °C": 0.45}}, "relaxed_at_+1,_in_r²SCAN_at_the_lower_cutoff": {"over_the_form_given_at_+1_eV": 0.52, "film's_furthest_atom_from_its_first_place_Å": 0.69}}], "level_(+1/−1)_from_the_conduction_edge_eV": {"r²SCAN": 0.32, "HSE06": 0.1, "DD-PBE0": -0.44, "HISS": -0.07}, "that_level_with_each_form_at_−1_eV": {"searched as H⁻ on metal": {"r²SCAN": 0.64, "HSE06": 0.51, "DD-PBE0": -0.11, "HISS": 0.22}, "searched as a hydroxyl beside two trapped electrons": {"r²SCAN": 0.32, "HSE06": 0.1, "DD-PBE0": -0.44, "HISS": -0.07}}, "stable_charge_at_the_conduction_edge,_before_any_hop": {"r²SCAN": "+1", "HSE06": "+1", "DD-PBE0": "−1", "HISS": "−1"}, "those_methods_agree_on_it": false, "notes": ["At charge +1, relaxing in HSE06 led to another structure, with a move of 0.9 Å, so that has no value.", "In the first form at −1, it settled outside the places or the bonding that were searched, and the values are for where it went."], "note_on_the_runs": "A run of rough relaxations has up to four, with the time of all and the steps of the longest.", "run_times": ["rough r²SCAN relaxations of a search, in our DFT code, 31 runs (168 to 169 atoms): 48 to 709 s each on 8 vCPUs (AMD EPYC).", "relaxations with a learned potential, and not DFT, 2 runs (169 atoms): 4 to 7 s each on one shared H100.", "r²SCAN relaxation and single point, in our DFT code, 4 runs (168 to 169 atoms): 263 to 628 s each on 8 vCPUs (AMD EPYC, Intel Xeon).", "single points in HSE06, DD-PBE0, HISS, with the search for lower states, in our DFT code, 3 runs (168 to 169 atoms): 49 to 58 s each on one H200.", "HSE06 relaxation and single point, in our DFT code, 3 runs (168 to 169 atoms): 25 to 33 s each on one H200.", "r²SCAN force constants by finite differences, in our DFT code, 3 runs (169 atoms): 230 to 585 s each on 8 vCPUs (AMD EPYC, Intel Xeon).", "the molecule H₂ in each method, in our DFT code (2 atoms): 55 s on one H200.", "rough r²SCAN relaxations of a search, in our DFT code, 26 runs (168 to 169 atoms): 235 to 3,317 s each on 4 vCPUs (AMD EPYC, Intel Xeon).", "single points in HSE06, DD-PBE0, HISS, with the search for lower states, in our DFT code (169 atoms): 45 s on one H100.", "HSE06 relaxation and single point, in our DFT code (169 atoms): 30 s on one H100.", "single points in r²SCAN, HSE06, DD-PBE0, HISS, with the search for lower states, in our DFT code (168 atoms): 198 s on one H200.", "single points in HSE06, with the search for lower states, in our DFT code (168 atoms): 40 s on one H200."]}